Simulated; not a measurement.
{"formula": "FeVO4", "space_group": "Pnc2", "property": "orbital make-up of the electronic states", "method": {"name": "r²SCAN+U (U = 2.5 eV on Fe and 1 eV on V), with Löwdin's projections of the states", "program": "our DFT code", "known_error": "In our tests on eleven compounds of Cr to Ni, VASP's U, which acts on other orbitals than our DFT code's, gave the d states 1 to 9 points more of the valence edge, in one made the lowest empty state another band's, and moved the d states' centre up by up to 0.4 eV and the anion's p down by up to 0.6 in the five where those were compared, while another choice of orbitals often changes a share by 10 to 60% of itself."}, "notes": ["Our DFT code projects the states on free atoms' orbitals, made orthogonal by Löwdin's method, and our own script averages over energy, so counts and shares are approximate.", "A shell's centre is the mean energy of the middle 80% of its filled states, over all its element's atoms, and its marks are the means around their 10% and 90% points. Its count includes its share of the bonds, so a formally empty shell has one too.", "What a shell has below the lowest energy that is counted, as in the 2s bands of N, O and F, is left out, so its count can be short.", "Energies are from the valence-band top, and states are counted down to −12 eV. A shell may have gaps between its marks, so its centre is a mean and needn't be a level. Weight in a distant band can pull a mark far out, and the centre too.", "The U lowers the filled states of the shell that it acts on and raises the empty ones, so these figures depend on its size.", "The shares of the highest filled and the lowest empty state are means over any states that are degenerate with them. Those within 0.3 eV can differ, since a flatter band nearby can outweigh that state.", "The rest of the states lies in shells that aren't named, such as most elements' outer s, or in no orbital, as between the atoms. Most metals' empty p shells aren't projected on, so their neighbours' counts and shares take in part of that weight.", "The remaining notes are on the crystal's structure and ground state.", "In our tests on oxides, the gap in r²SCAN with a U missed measured ones by 0.5 eV on average, and was about as often too wide as too narrow.", "r²SCAN+U can choose the wrong magnetic order, or give one to a crystal that really has none."], "caution": "The crystal's structure or ground state is in some doubt; see the notes after the results.", "structure": {"cell": {"a": 4.815, "b": 4.469, "c": 5.604}, "sites": [["Fe", "2a", 0, 0, 0], ["V", "2b", 0.5, 0, 0.3571], ["O", "4c", 0.1881, 0.2143, 0.2801], ["O", "4c", 0.3429, 0.7465, 0.5428]], "relaxed_in": "r²SCAN+U (U = 2.5 eV on Fe and 1 eV on V)", "starting_structure": "a calculated one from the Open Quantum Materials Database"}, "values": {"filled_shells": {"Fe 3d": {"electrons_per_atom": 5.6, "centre_eV": -5.7, "lower_mark_eV": -6.8, "upper_mark_eV": -1.8}, "V 3d": {"electrons_per_atom": 2.8, "centre_eV": -3.73, "lower_mark_eV": -5.7, "upper_mark_eV": -1.3}, "O 2p": {"electrons_per_atom": 4.9, "centre_eV": -2.83, "lower_mark_eV": -5.5, "upper_mark_eV": -0.6}}, "shares_within_0.3_eV_of_the_valence_band_top_percent": {"O 2p": 84, "Fe 3d": 11, "V 3d": 3, "the rest": 2}, "shares_within_0.3_eV_of_the_conduction_band_bottom_percent": {"V 3d": 57, "Fe 3d": 30, "O 2p": 10, "the rest": 3}, "shares_of_the_highest_filled_state_percent": {"O 2p": 87, "Fe 3d": 9, "V 3d": 3, "the rest": 2}, "shares_of_the_lowest_empty_state_percent": {"V 3d": 58, "Fe 3d": 34, "O 2p": 6, "the rest": 2}}, "ground_state": {"method": "r²SCAN+U", "program": "our DFT code", "energy_above_hull_meV_per_atom": 33, "magnetic_order": "antiferromagnetic"}, "notes_on_the_results": {"notes": ["The remaining notes are on the crystal's structure and ground state.", "Another structure of this formula, a measured one (COD 1525160) in space group P-1, lies 33 meV per atom below the crystal."]}, "run_times": {"this_property": ["Our DFT code, r²SCAN+U single point with density of states (12 atoms, 150 k-points, 1,560-point k-mesh for the density of states, spin-polarised): 78 s on 16 vCPUs (AMD EPYC)."]}}